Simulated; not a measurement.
{"material": "β-Al₀.₂₅In₀.₂₅Ga₁.₅O₃/β-Al₁.₅In₀.₂₅Ga₀.₂₅O₃ on β-Ga₂O₃(010)", "family": "junctions of β-Ga₂O₃'s alloys", "design": {"substrate": "beta-Ga2O3", "face": "010", "first": "beta-Al0.25In0.25Ga1.5O3", "second": "beta-Al1.5In0.25Ga0.25O3"}, "junction": "β-Al₀.₂₅In₀.₂₅Ga₁.₅O₃/β-Al₁.₅In₀.₂₅Ga₀.₂₅O₃ on β-Ga₂O₃(010)", "structure": "β-gallia", "substrate": "β-Ga₂O₃", "face": "(010)", "method": {"program": "dft", "version": "0.2.0 for most permittivities and relaxations of superlattices", "settings": "PAW at 520 eV. Each layer is relaxed in r²SCAN as a strained bulk crystal. Its band edges are those of a dielectric-dependent hybrid, which is PBE0 with its share of exact exchange set once to the inverse of the layer's electronic permittivity in r²SCAN. r²SCAN adds the shifts from a finer k-mesh and from spin–orbit coupling. The potentials at the atoms of an r²SCAN superlattice line up the two layers, whose middles are held while the interfaces relax, and the barriers are the mean of its two interfaces'."}, "check_against_measurements": {"summary": "The barrier for electrons was compared with 10 measured junctions of β-(Al,Ga)₂O₃ on β-Ga₂O₃ (Bhuiyan et al., 2020, 2021 and 2023; Wakabayashi et al., 2018), each a valence offset from photoemission plus measured gaps, with up to 52% Al, which was rounded to eighths. Its mean error was 0.07 eV in a value and 0.12 eV in a change between two junctions, but nine of the ten come from one laboratory and are uncertain by 0.15 to 0.2 eV, and four are on (100), which isn't offered here since its calculated value depends by up to 0.2 eV on where the alloy's cell is cut. The barrier for holes, on which the type of alignment rests, failed its check, and the face's effect, alloys with In or more Al, other substrates and the gaps are unchecked.", "properties": {"barrier for electrons": {"bar": "met", "least_change_taken_as_resolved": "0.2 eV"}}, "failed": {"barrier for holes": "an error in a change of 0.133 eV, against a bar of 0.06 and 0.125 for predicting no change"}}, "warnings": "An alloy is one small ordered cell, the interfaces are undoped, and the atoms don't vibrate. Whether a layer could be grown, or would relax its strain, separate or take another structure, is untested.", "definitions": "The barrier for electrons is the second layer's conduction edge less the first's, and that for holes is the first's valence edge less the second's. Of the four methods, the last is the result, and the only one that the check against measurements speaks of. The substrate only sets the lattice in the plane. Strain is positive under tension, against a lattice that in an alloy is interpolated linearly between calculated ones.", "barriers_from_the_first_layer_into_the_second_eV": {"r²SCAN": {"electrons": 0.883, "holes": -0.12}, "HSE06": {"electrons": 0.809, "holes": -0.082}, "dielectric-dependent hybrid": {"electrons": 0.958, "holes": 0.202}, "that hybrid with spin–orbit coupling": {"electrons": 0.958, "holes": 0.201}}, "calculated_alignment": "straddling (type I)", "layers": [{"material": "β-Al₀.₂₅In₀.₂₅Ga₁.₅O₃", "is_an_ordered_model_of_an_alloy": true, "strains_along_the_cell_vectors_in_the_plane_percent": [-0.5, -1.02], "principal_strains_in_the_plane_percent": [-1.34, -0.37], "strain_along_the_growth_percent": 0.46, "mean_bonds_A": {"In–O": 2.131, "Ga–O": 2.003, "Al–O": 1.948, "Ga–O in tetrahedra": 1.842}, "electronic_permittivity_r2scan": 3.69, "share_of_exact_exchange": 0.271, "orbitals_of_the_edges_r2scan": {"valence": {"O 2p": 0.985, "Ga 3d": 0.011}, "conduction": {"O 2s": 0.306, "O 2p": 0.038, "In 5s": 0.12, "Ga 4s": 0.487, "Ga 4p": 0.011, "Al 3s": 0.038}}, "gap_eV": {"r²SCAN": 2.966, "HSE06": 4.083, "dielectric-dependent hybrid": 5.015, "that hybrid with spin–orbit coupling": 5.016}, "structure_before_relaxing_A": {"symbols": ["O", "O", "O", "O", "O", "O", "O", "O", "O", "O", "O", "O", "In", "Ga", "Ga", "Al", "Ga", "Ga", "Ga", "Ga"], "cell": [[5.809, 0.0, 0.0], [-2.925066, 11.899769, 0.0], [0.0, 0.0, 3.08582]], "positions": [[0.156354, 1.963462, 0.0], [2.764431, 2.05866, 0.0], [0.04208, 5.902285, 0.0], [2.841854, 5.997484, 0.0], [0.119503, 9.841109, 0.0], [2.72758, 9.936307, 0.0], [4.304387, 0.047599, 1.54291], [1.582036, 3.891225, 1.54291], [4.190113, 3.986423, 1.54291], [-1.306179, 7.913346, 1.54291], [1.301898, 8.008545, 1.54291], [-1.420453, 11.85217, 1.54291], [2.990452, 4.045922, 0.0], [-0.106518, 7.853848, 0.0], [1.356015, 1.903963, 1.54291], [1.527919, 9.995806, 1.54291], [4.354899, 1.070979, 0.0], [-1.470965, 10.82879, 0.0], [-0.008432, 4.878905, 1.54291], [2.892366, 7.020864, 1.54291]]}, "structure_after_relaxing_A": {"symbols": ["O", "O", "O", "O", "O", "O", "O", "O", "O", "O", "O", "O", "In", "Ga", "Ga", "Al", "Ga", "Ga", "Ga", "Ga"], "cell": [[5.809, 0.0, 0.0], [-2.925066, 11.899769, 0.0], [0.0, 0.0, 3.084163]], "positions": [[0.108369, 1.820526, 0.0], [2.705071, 1.898684, 0.0], [0.097661, 5.990014, 0.0], [2.887297, 6.192791, 0.0], [0.155158, 9.88106, 0.0], [2.656668, 9.942785, 0.0], [4.295977, -0.058725, 1.542082], [1.487696, 3.821811, 1.542082], [4.365185, 3.966412, 1.542082], [-1.253187, 8.006634, 1.542082], [1.317648, 8.125497, 1.542082], [-1.466552, 11.758752, 1.542082], [2.988538, 4.06399, 0.0], [-0.062183, 7.920304, 0.0], [1.283253, 1.776055, 1.542082], [1.506962, 10.015277, 1.542082], [4.30332, 0.946083, 0.0], [-1.503131, 10.758053, 0.0], [0.044103, 4.976214, 1.542082], [2.921489, 7.195474, 1.542082]]}}, {"material": "β-Al₁.₅In₀.₂₅Ga₀.₂₅O₃", "is_an_ordered_model_of_an_alloy": true, "strains_along_the_cell_vectors_in_the_plane_percent": [1.57, 1.26], "principal_strains_in_the_plane_percent": [1.03, 1.67], "strain_along_the_growth_percent": -0.57, "mean_bonds_A": {"In–O": 2.14, "Al–O": 1.959, "Al–O in tetrahedra": 1.788, "Ga–O in tetrahedra": 1.832}, "electronic_permittivity_r2scan": 3.22, "share_of_exact_exchange": 0.311, "orbitals_of_the_edges_r2scan": {"valence": {"O 2p": 0.979, "Al 3p": 0.013}, "conduction": {"O 2s": 0.271, "O 2p": 0.119, "In 5s": 0.227, "Al 3s": 0.195, "Al 3p": 0.02, "Ga 4s": 0.154, "Ga 4p": 0.01}}, "gap_eV": {"r²SCAN": 3.729, "HSE06": 4.81, "dielectric-dependent hybrid": 6.175, "that hybrid with spin–orbit coupling": 6.176}, "structure_before_relaxing_A": {"symbols": ["O", "O", "O", "O", "O", "O", "O", "O", "O", "O", "O", "O", "In", "Al", "Al", "Al", "Al", "Al", "Ga", "Al"], "cell": [[5.809, 0.0, 0.0], [-2.925066, 11.899769, 0.0], [0.0, 0.0, 2.964996]], "positions": [[0.156354, 1.963462, 0.0], [2.764431, 2.05866, 0.0], [0.04208, 5.902285, 0.0], [2.841854, 5.997484, 0.0], [0.119503, 9.841109, 0.0], [2.72758, 9.936307, 0.0], [4.304387, 0.047599, 1.482498], [1.582036, 3.891225, 1.482498], [4.190113, 3.986423, 1.482498], [-1.306179, 7.913346, 1.482498], [1.301898, 8.008545, 1.482498], [-1.420453, 11.85217, 1.482498], [2.990452, 4.045922, 0.0], [-0.106518, 7.853848, 0.0], [1.356015, 1.903963, 1.482498], [1.527919, 9.995806, 1.482498], [4.354899, 1.070979, 0.0], [-1.470965, 10.82879, 0.0], [-0.008432, 4.878905, 1.482498], [2.892366, 7.020864, 1.482498]]}, "structure_after_relaxing_A": {"symbols": ["O", "O", "O", "O", "O", "O", "O", "O", "O", "O", "O", "O", "In", "Al", "Al", "Al", "Al", "Al", "Ga", "Al"], "cell": [[5.809, 0.0, 0.0], [-2.925066, 11.899769, 0.0], [0.0, 0.0, 2.971924]], "positions": [[0.13476, 1.704797, -0.0], [2.718305, 1.854453, 0.0], [0.120768, 6.057026, 0.0], [2.886098, 6.268058, 0.0], [0.092887, 9.857814, -0.0], [2.696955, 10.00738, 0.0], [4.272882, 0.004858, 1.485962], [1.425205, 3.748641, 1.485962], [4.359818, 3.965542, 1.485962], [-1.239926, 7.943781, 1.485962], [1.340936, 8.121024, 1.485962], [-1.448639, 11.724674, 1.485962], [2.936573, 4.087418, 0.0], [-0.048732, 7.940685, -0.0], [1.30665, 1.702441, 1.485962], [1.496488, 10.046925, 1.485962], [4.316348, 0.968575, 0.0], [-1.495926, 10.773087, 0.0], [0.032327, 4.988438, 1.485962], [2.935563, 7.232073, 1.485962]]}}], "superlattice": {"thicknesses_A": {"β-Al₀.₂₅In₀.₂₅Ga₁.₅O₃": 10.8, "β-Al₁.₅In₀.₂₅Ga₀.₂₅O₃": 10.4}, "atoms_held": [2, 5, 9, 12, 16, 19, 22, 25, 29, 32, 36, 39, 44, 47, 50, 53, 58, 61, 64, 67, 71, 74, 78, 81, 85, 88, 93, 96, 100, 103, 107, 110, 113, 116, 121, 124, 127, 130, 135, 138], "structure_before_relaxing_A": {"symbols": ["O", "O", "O", "O", "O", "O", "O", "O", "O", "O", "O", "O", "O", "O", "O", "O", "O", "O", "O", "O", "O", "O", "O", "O", "O", "O", "O", "O", "O", "O", "O", "O", "O", "O", "O", "O", "O", "O", "O", "O", "O", "O", "In", "In", "In", "In", "Ga", "Ga", "Ga", "Ga", "Ga", "Ga", "Al", "Al", "Al", "Al", "Ga", "Ga", "Ga", "Ga", "Ga", "Ga", "Ga", "Ga", "Ga", "Ga", "Ga", "Ga", "Ga", "Ga", "O", "O", "O", "O", "O", "O", "O", "O", "O", "O", "O", "O", "O", "O", "O", "O", "O", "O", "O", "O", "O", "O", "O", "O", "O", "O", "O", "O", "O", "O", "O", "O", "O", "O", "O", "O", "O", "O", "O", "O", "O", "O", "In", "In", "In", "Al", "Al", "Al", "Al", "Al", "Al", "Al", "Al", "Al", "Al", "Al", "Al", "Al", "Al", "Al", "Al", "Al", "Al", "Ga", "Ga", "Ga", "Ga", "Al", "Al", "Al"], "cell": [[5.809, 0.0, 0.0], [-2.925066, 11.899769, 0.0], [0.0, 0.0, 21.196304]], "positions": [[0.108369, 1.820526, -0.0], [0.108369, 1.820526, 3.084163], [0.108369, 1.820526, 6.168326], [0.108369, 1.820526, 9.252489], [2.705071, 1.898684, 3.084163], [2.705071, 1.898684, 6.168326], [2.705071, 1.898684, 9.252489], [0.097661, 5.990014, -0.0], [0.097661, 5.990014, 3.084163], [0.097661, 5.990014, 6.168326], [0.097661, 5.990014, 9.252489], [2.887297, 6.192791, 3.084163], [2.887297, 6.192791, 6.168326], [2.887297, 6.192791, 9.252489], [0.155158, 9.88106, -0.0], [0.155158, 9.88106, 3.084163], [0.155158, 9.88106, 6.168326], [0.155158, 9.88106, 9.252489], [2.656668, 9.942785, 3.084163], [2.656668, 9.942785, 6.168326], [2.656668, 9.942785, 9.252489], [1.370911, 11.841044, 1.542082], [1.370911, 11.841044, 4.626245], [1.370911, 11.841044, 7.710408], [1.487696, 3.821811, 1.542082], [1.487696, 3.821811, 4.626245], [1.487696, 3.821811, 7.710408], [1.487696, 3.821811, 10.794571], [4.365185, 3.966412, 1.542082], [4.365185, 3.966412, 4.626245], [4.365185, 3.966412, 7.710408], [-1.253187, 8.006634, 1.542082], [-1.253187, 8.006634, 4.626245], [-1.253187, 8.006634, 7.710408], [-1.253187, 8.006634, 10.794571], [1.317648, 8.125497, 1.542082], [1.317648, 8.125497, 4.626245], [1.317648, 8.125497, 7.710408], [-1.466552, 11.758752, 1.542082], [-1.466552, 11.758752, 4.626245], [-1.466552, 11.758752, 7.710408], [-1.466552, 11.758752, 10.794571], [2.988538, 4.06399, -0.0], [2.988538, 4.06399, 3.084163], [2.988538, 4.06399, 6.168326], [2.988538, 4.06399, 9.252489], [-0.062183, 7.920304, 3.084163], [-0.062183, 7.920304, 6.168326], [-0.062183, 7.920304, 9.252489], [1.283253, 1.776055, 1.542082], [1.283253, 1.776055, 4.626245], [1.283253, 1.776055, 7.710408], [1.506962, 10.015277, 1.542082], [1.506962, 10.015277, 4.626245], [1.506962, 10.015277, 7.710408], [1.506962, 10.015277, 10.794571], [4.30332, 0.946083, -0.0], [4.30332, 0.946083, 3.084163], [4.30332, 0.946083, 6.168326], [4.30332, 0.946083, 9.252489], [-1.503131, 10.758053, 3.084163], [-1.503131, 10.758053, 6.168326], [-1.503131, 10.758053, 9.252489], [0.044103, 4.976214, 1.542082], [0.044103, 4.976214, 4.626245], [0.044103, 4.976214, 7.710408], [2.921489, 7.195474, 1.542082], [2.921489, 7.195474, 4.626245], [2.921489, 7.195474, 7.710408], [2.921489, 7.195474, 10.794571], [0.13476, 1.704797, 12.280533], [0.13476, 1.704797, 15.252457], [0.13476, 1.704797, 18.224381], [2.718305, 1.854453, 12.280533], [2.718305, 1.854453, 15.252457], [2.718305, 1.854453, 18.224381], [2.718305, 1.854453, 0.0], [0.120768, 6.057026, 12.280533], [0.120768, 6.057026, 15.252457], [0.120768, 6.057026, 18.224381], [2.886098, 6.268058, 12.280533], [2.886098, 6.268058, 15.252457], [2.886098, 6.268058, 18.224381], [2.886098, 6.268058, 0.0], [0.092887, 9.857814, 12.280533], [0.092887, 9.857814, 15.252457], [0.092887, 9.857814, 18.224381], [2.696955, 10.00738, 12.280533], [2.696955, 10.00738, 15.252457], [2.696955, 10.00738, 18.224381], [2.696955, 10.00738, 0.0], [4.272882, 0.004858, 10.79457], [4.272882, 0.004858, 13.766494], [4.272882, 0.004858, 16.738419], [4.272882, 0.004858, 19.710343], [1.425205, 3.748641, 13.766494], [1.425205, 3.748641, 16.738419], [1.425205, 3.748641, 19.710343], [4.359818, 3.965542, 10.79457], [4.359818, 3.965542, 13.766494], [4.359818, 3.965542, 16.738419], [4.359818, 3.965542, 19.710343], [-1.239926, 7.943781, 13.766494], [-1.239926, 7.943781, 16.738419], [-1.239926, 7.943781, 19.710343], [1.340936, 8.121024, 10.79457], [1.340936, 8.121024, 13.766494], [1.340936, 8.121024, 16.738419], [1.340936, 8.121024, 19.710343], [-1.448639, 11.724674, 13.766494], [-1.448639, 11.724674, 16.738419], [-1.448639, 11.724674, 19.710343], [2.936573, 4.087418, 12.280533], [2.936573, 4.087418, 15.252457], [2.936573, 4.087418, 18.224381], [-0.048732, 7.940685, 12.280533], [-0.048732, 7.940685, 15.252457], [-0.048732, 7.940685, 18.224381], [-0.048732, 7.940685, 0.0], [1.30665, 1.702441, 10.79457], [1.30665, 1.702441, 13.766494], [1.30665, 1.702441, 16.738419], [1.30665, 1.702441, 19.710343], [1.496488, 10.046925, 13.766494], [1.496488, 10.046925, 16.738419], [1.496488, 10.046925, 19.710343], [4.316348, 0.968575, 12.280533], [4.316348, 0.968575, 15.252457], [4.316348, 0.968575, 18.224381], [-1.495926, 10.773087, 12.280533], [-1.495926, 10.773087, 15.252457], [-1.495926, 10.773087, 18.224381], [-1.495926, 10.773087, 0.0], [0.032327, 4.988438, 10.79457], [0.032327, 4.988438, 13.766494], [0.032327, 4.988438, 16.738419], [0.032327, 4.988438, 19.710343], [2.935563, 7.232073, 13.766494], [2.935563, 7.232073, 16.738419], [2.935563, 7.232073, 19.710343]]}, "structure_after_relaxing_A": {"symbols": ["O", "O", "O", "O", "O", "O", "O", "O", "O", "O", "O", "O", "O", "O", "O", "O", "O", "O", "O", "O", "O", "O", "O", "O", "O", "O", "O", "O", "O", "O", "O", "O", "O", "O", "O", "O", "O", "O", "O", "O", "O", "O", "In", "In", "In", "In", "Ga", "Ga", "Ga", "Ga", "Ga", "Ga", "Al", "Al", "Al", "Al", "Ga", "Ga", "Ga", "Ga", "Ga", "Ga", "Ga", "Ga", "Ga", "Ga", "Ga", "Ga", "Ga", "Ga", "O", "O", "O", "O", "O", "O", "O", "O", "O", "O", "O", "O", "O", "O", "O", "O", "O", "O", "O", "O", "O", "O", "O", "O", "O", "O", "O", "O", "O", "O", "O", "O", "O", "O", "O", "O", "O", "O", "O", "O", "O", "O", "In", "In", "In", "Al", "Al", "Al", "Al", "Al", "Al", "Al", "Al", "Al", "Al", "Al", "Al", "Al", "Al", "Al", "Al", "Al", "Al", "Ga", "Ga", "Ga", "Ga", "Al", "Al", "Al"], "cell": [[5.809, 0.0, 0.0], [-2.925066, 11.899769, 0.0], [0.0, 0.0, 21.196304]], "positions": [[0.143615, 1.782325, -0.033285], [0.115812, 1.801915, 3.075001], [0.108369, 1.820526, 6.168326], [0.147828, 1.772294, 9.310436], [2.702296, 1.898758, 3.074348], [2.705071, 1.898684, 6.168326], [2.689056, 1.880361, 9.301265], [0.107828, 6.060236, 0.052103], [0.100909, 6.005054, 3.100877], [0.097661, 5.990014, 6.168326], [0.110119, 5.993588, 9.225301], [2.890935, 6.210125, 3.066527], [2.887297, 6.192791, 6.168326], [2.888223, 6.192999, 9.256792], [0.091605, 9.86011, 0.009626], [0.153999, 9.880654, 3.083356], [0.155158, 9.88106, 6.168326], [0.155757, 9.891024, 9.249992], [2.656721, 9.943784, 3.082312], [2.656668, 9.942785, 6.168326], [2.659259, 9.95907, 9.249198], [1.358701, 11.849152, 1.54333], [1.370911, 11.841044, 4.626245], [1.374542, 11.853916, 7.718913], [1.469283, 3.82905, 1.561665], [1.487696, 3.821811, 4.626245], [1.476525, 3.808777, 7.70346], [1.451142, 3.752383, 10.765123], [4.365447, 3.976913, 1.553044], [4.365185, 3.966412, 4.626245], [4.363562, 3.946249, 7.710536], [-1.224707, 7.991221, 1.493308], [-1.253187, 8.006634, 4.626245], [-1.253942, 8.007081, 7.712145], [-1.225822, 7.989152, 10.818958], [1.30767, 8.136547, 1.490053], [1.317648, 8.125497, 4.626245], [1.31857, 8.13172, 7.714704], [-1.459618, 11.720653, 1.497862], [-1.466552, 11.758752, 4.626245], [-1.461162, 11.760667, 7.707857], [-1.454861, 11.765046, 10.818078], [2.958152, 4.085404, 0.039349], [2.981876, 4.072469, 3.089239], [2.988538, 4.06399, 6.168326], [2.966513, 4.054017, 9.236586], [-0.073185, 7.929268, 3.06898], [-0.062183, 7.920304, 6.168326], [-0.064955, 7.926696, 9.258675], [1.285425, 1.752136, 1.528452], [1.283253, 1.776055, 4.626245], [1.271749, 1.76864, 7.726386], [1.509201, 10.02205, 1.539066], [1.506962, 10.015277, 4.626245], [1.506956, 10.023196, 7.71046], [1.505262, 10.037156, 10.779296], [4.309618, 0.964293, 0.006496], [4.300381, 0.94728, 3.086149], [4.30332, 0.946083, 6.168326], [4.310599, 0.954839, 9.269227], [-1.504084, 10.767345, 3.073236], [-1.503131, 10.758053, 6.168326], [-1.50065, 10.781647, 9.262877], [0.036173, 5.004263, 1.557467], [0.044103, 4.976214, 4.626245], [0.034529, 4.970711, 7.699483], [2.927667, 7.214528, 1.518835], [2.921489, 7.195474, 4.626245], [2.919155, 7.198446, 7.712939], [2.928723, 7.209478, 10.794177], [0.133952, 1.725865, 12.280019], [0.13476, 1.704797, 15.252457], [0.136116, 1.710949, 18.220973], [2.727554, 1.854167, 12.272675], [2.718305, 1.854453, 15.252457], [2.71955, 1.857819, 18.229386], [2.688168, 1.895263, -0.02167], [0.113791, 6.048596, 12.247876], [0.120768, 6.057026, 15.252457], [0.119382, 6.054178, 18.236162], [2.881701, 6.209955, 12.342202], [2.886098, 6.268058, 15.252457], [2.888062, 6.2733, 18.219755], [2.882819, 6.228166, -0.040519], [0.094591, 9.863564, 12.287732], [0.092887, 9.857814, 15.252457], [0.089556, 9.848398, 18.226102], [2.705084, 9.998981, 12.272116], [2.696955, 10.00738, 15.252457], [2.704137, 9.990417, 18.227269], [2.693227, 10.00269, 0.029257], [4.284831, -0.0309, 10.825566], [4.278678, 0.006874, 13.76645], [4.272882, 0.004858, 16.738419], [4.271323, -0.036097, 19.659913], [1.432979, 3.745522, 13.757658], [1.425205, 3.748641, 16.738419], [1.440018, 3.770311, 19.721126], [4.363192, 3.968962, 10.754687], [4.369973, 3.960529, 13.768998], [4.359818, 3.965542, 16.738419], [4.365505, 3.979249, 19.727397], [-1.236404, 7.940779, 13.7672], [-1.239926, 7.943781, 16.738419], [-1.23587, 7.940919, 19.719999], [1.310442, 8.136504, 10.821296], [1.342875, 8.119638, 13.763253], [1.340936, 8.121024, 16.738419], [1.343451, 8.11522, 19.724224], [-1.451521, 11.729242, 13.766565], [-1.448639, 11.724674, 16.738419], [-1.4577, 11.728132, 19.724538], [2.960359, 4.061258, 12.26401], [2.936573, 4.087418, 15.252457], [2.943544, 4.098916, 18.236222], [-0.037644, 7.941875, 12.296807], [-0.048732, 7.940685, 15.252457], [-0.052827, 7.9365, 18.22268], [-0.043288, 7.945222, 0.002809], [1.311652, 1.732138, 10.800249], [1.303719, 1.709641, 13.770792], [1.30665, 1.702441, 16.738419], [1.318316, 1.719015, 19.691654], [1.498293, 10.050086, 13.759661], [1.496488, 10.046925, 16.738419], [1.499668, 10.028349, 19.720064], [4.32525, 0.970358, 12.2825], [4.316348, 0.968575, 15.252457], [4.318753, 0.975073, 18.214864], [-1.492363, 10.773864, 12.280357], [-1.495926, 10.773087, 15.252457], [-1.494943, 10.773653, 18.231588], [-1.497679, 10.762339, 0.013449], [0.048128, 4.971312, 10.755165], [0.040692, 4.990396, 13.752165], [0.032327, 4.988438, 16.738419], [0.041691, 4.999265, 19.742137], [2.938744, 7.231765, 13.778476], [2.935563, 7.232073, 16.738419], [2.940594, 7.231348, 19.704461]]}}, "run_times": ["r²SCAN relaxation of a strained layer in the DFT code, 2 runs (20 atoms): 48 to 49 s each on 16 vCPUs (AMD EPYC, Intel Xeon).", "r²SCAN bands and permittivity of a strained layer in the DFT code, 2 runs (20 atoms): 80 to 122 s each on 16 vCPUs (AMD EPYC).", "r²SCAN, HSE06, dielectric-dependent hybrid and spin–orbit levels of a strained layer in the DFT code, 2 runs (20 atoms): 96 to 103 s each on 16 vCPUs (AMD EPYC, Intel Xeon).", "r²SCAN relaxation of the superlattice (140 atoms): 80 s on 16 vCPUs (AMD EPYC)."]}